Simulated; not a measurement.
{"property": "formation energy and charge levels of a defect in a 2D semiconductor or insulator", "host": "monolayer WSe₂ (2H)", "formula": "WSe2", "defect": "the atoms of NH₃ on a site of Se", "symbol": "NH₃_Se", "series": ["Groups on a site of Se, in monolayer WSe₂, with what is put in changing", "Monolayers with NH₃ on the site of an anion, with the host changing"], "method": "Plane-wave PAW DFT in our DFT code, on a free-standing monolayer that repeats only in its plane, with no symmetry and no vibrations. r²SCAN+rVV10 made 105 rough relaxations in a cell of 48 sites at one k-point, from different sites, remade bonds, random moves and net spins, and from the lowest neutral shapes among 120 relaxations in the learned potential PET-MAD and in another. r²SCAN+rVV10 relaxed the lowest few at each charge in the main cell of 108 sites at Γ, and HSE06, which has no dispersion here, relaxed the lowest few of those, and each charge's shape at the next. r²SCAN+rVV10 also tried HSE06's lowest. rev-vdW-DF2 relaxed only r²SCAN+rVV10's lowest, or failing that HSE06's. Each of these three functionals has its own lattice, which is held. Forces were brought under 0.025 eV/Å. The charges from −2 to +2 were tried. The screened hybrid is a single point on HSE06's structure. It is r²SCAN with a share of exact exchange that follows the sheet's calculated screening, from 6% at short range to 100% at long range. Spin–orbit coupling is only in the values that name it, which are single points with any moment along the normal. Each listed charge's lowest state in the main cell was tested by our DFT code's search for lower electronic states. A charged cell is corrected to a lone defect by our own form of the dielectric-slab correction (after Komsa and others, Phys. Rev. X 4, 031044), with r²SCAN+rVV10's static polarisabilities and the far atoms' potentials.", "lab_check_and_known_error": "This kind missed its lab check for levels, sites and ionisation energies, and passed it for the type of doping. The levels were measured by tunnelling in Mo and W dichalcogenides on substrates, while these sheets are free, and are themselves uncertain by 0.1 to 0.35 eV. With spin–orbit shifts added, HSE06's one-electron levels missed 21 measured depths by 0.30 eV on average (14% of the gap, against a mark of 10%), mostly by being shallower, and ordered 87% of clearly different pairs rightly. Its charge transition levels missed 12 by 0.29 eV (15%), the screened hybrid's by 0.27 (14%), and both ordered only 55% rightly. HSE06 had the measured type of doping in 24 of 26 cases, and the site, shape or spin in 10 of 14, some of them measured on thicker crystals, and two hosts' ionisation energies missed by 3% on average. Before doubtful measurements were set aside those were 25 of 29, 10 of 15 and, for three hosts, 6%. No formation energy was checked against a measurement. In r²SCAN+rVV10, and mostly in Mo and W dichalcogenides, a cell about twice as large moved formation energies and levels by 0.02 eV on average (under 1% of the mean energy or gap), though a shallow carrier's can move by 0.2. In that functional VASP repeated 49 formation energies to 0.02 eV on average (0.7% of their mean size), and 99 levels to under 0.01 eV (0.3% of the gap). In 59 cases from across this kind, a search with three times the starts found an HSE06 state that was over 0.1 eV lower (4% of a typical gap) at 10 of 195 charges, by up to 0.85 eV, though at none in a Mo or W dichalcogenide.", "definitions": "A defect counts as named while its guests stay near their sites and no other atom leaves its own by most of a bond. Other defects of the same atoms, such as swaps, weren't searched in full. Charge transition levels are thermodynamic, between the lowest shapes and spins found at each charge, and include the weakly screened energy of charging a sheet in vacuum. Of the band gaps, only the screened hybrid's and G₀W₀'s have that energy too, so a level just beyond another method's edge (a negative depth) can be inside a free sheet's gap. The screened hybrid's depths can be a few tenths of an eV too large, as its gap is mostly wider than G₀W₀'s and lacks spin–orbit coupling. A substrate or a dielectric would narrow the gap, and make donors and acceptors shallower. A carrier spreads over the cell if its mean weight on the outer half of the atoms is over 60% of that on all. A charge that is only such a carrier isn't counted, and a method that doesn't hold a charge has no value for its levels. A defect that is positive at mid-gap acts as a donor, and one that is negative as an acceptor, while a neutral one may still be a deep trap. There two charges are given where a level lies within 0.1 eV, and a neutral defect's spread carrier counts as given up. The screening length is 2π times the in-plane polarisability. One-electron levels are Kohn–Sham eigenvalues above that method's valence band, aligned by the far atoms with no charge correction. They're among the ten bands on either side of the last filled one, less those that spread over the cell. Without spin or spin–orbit coupling each holds two electrons. HSE06's solid reservoirs have r²SCAN+rVV10's cells, which are scaled to its own minimum unless they hold layers, chains or molecules. In a limit that is rich in one of the host's elements, the monolayer sets the other's, and no further compound is considered. A method in which the monolayer is unstable against its elements has no such limits. Heights count from the bent sheet, and nearest atoms are in Å from the defect's middle, with z along the normal. Moments are Hirshfeld's. A small v is a vacancy.", "notes": ["In HSE06 and r²SCAN+rVV10 neutral NH₃_Se is metastable, since the same atoms are lower as another defect, which is described at the end. No barrier between them was calculated, and no other neutral value is of that form.", "In HSE06 the level to the charge -2 lies well inside the conduction band, and isn't listed.", "In HSE06 the charge +2 is stable over less than 0.15 eV, which is within the method's error."], "host_values": {"lattice_constants_Å": {"HSE06": [3.287], "r²SCAN+rVV10": [3.299], "rev-vdW-DF2": [3.304]}, "bonds_in_HSE06_Å": {"W–Se": [2.52]}, "band_gap_eV": {"HSE06": 2.08, "screened hybrid": 2.58, "r²SCAN+rVV10": 1.7, "rev-vdW-DF2": 1.6, "r²SCAN+rVV10 with spin–orbit coupling": 1.41, "G₀W₀ from r²SCAN, on HSE06's structure": 2.35}, "valence_band_from_the_vacuum_eV": {"HSE06": -5.47, "screened hybrid": -5.77, "r²SCAN+rVV10": -5.34, "rev-vdW-DF2": -5.31, "r²SCAN+rVV10 with spin–orbit coupling": -5.09}, "static_screening_length_in_r²SCAN+rVV10_Å": 44.1, "formation_energy_eV_per_formula_unit": {"HSE06": -1.94, "r²SCAN+rVV10": -1.62, "rev-vdW-DF2": -1.48}}, "formation_energy_when_neutral_eV": {"caution": "Some of these results are doubtful; see the notes after them.", "from N₂ gas, H₂ gas and solid Se (P3_121)": {"HSE06": 2.04, "r²SCAN+rVV10": 1.72, "rev-vdW-DF2": 1.71}, "on the two limits": "They are lower bounds, since a guest's own compounds with the host's elements may form first, which can raise them by several eV.", "W-rich, with N from N₂ gas and H from H₂ gas": {"HSE06": 1.07, "r²SCAN+rVV10": 0.91, "rev-vdW-DF2": 0.97}, "Se-rich, with N from N₂ gas and H from H₂ gas": {"HSE06": 2.04, "r²SCAN+rVV10": 1.72, "rev-vdW-DF2": 1.71}, "notes_on_the_results": {"caution": ["At the charge 0 the same atoms were 2.1 eV lower as another defect, in HSE06, which isn't counted."]}}, "charge_with_the_Fermi_level_at_mid_gap": {"HSE06": "0", "screened hybrid": "0", "r²SCAN+rVV10": "0", "rev-vdW-DF2": "0"}, "charges_stable_within_the_gap": {"HSE06": [2, 1, 0, -1], "screened hybrid": [2, 1, 0, -1]}, "charge_transition_levels": [{"transition": "(+2/+1)", "from_the_vacuum_eV": {"HSE06": -5.4, "screened hybrid": -5.37, "r²SCAN+rVV10": -5.34, "rev-vdW-DF2": -5.27, "r²SCAN+rVV10 with spin–orbit coupling": -5.34}, "above_the_valence_band_eV": {"HSE06": 0.07, "screened hybrid": 0.4, "r²SCAN+rVV10": 0.0, "rev-vdW-DF2": 0.05, "r²SCAN+rVV10 with spin–orbit coupling": -0.25}, "below_the_conduction_band_eV": {"HSE06": 2.0, "screened hybrid": 2.18, "r²SCAN+rVV10": 1.7, "rev-vdW-DF2": 1.55, "r²SCAN+rVV10 with spin–orbit coupling": 1.66}}, {"transition": "(+1/0)", "caution": "Some of these results are doubtful; see the notes after them.", "from_the_vacuum_eV": {"HSE06": -4.93, "screened hybrid": -4.93, "r²SCAN+rVV10": -4.97, "rev-vdW-DF2": -5.12, "r²SCAN+rVV10 with spin–orbit coupling": -4.96}, "above_the_valence_band_eV": {"HSE06": 0.54, "screened hybrid": 0.83, "r²SCAN+rVV10": 0.37, "rev-vdW-DF2": 0.19, "r²SCAN+rVV10 with spin–orbit coupling": 0.13}, "below_the_conduction_band_eV": {"HSE06": 1.54, "screened hybrid": 1.74, "r²SCAN+rVV10": 1.33, "rev-vdW-DF2": 1.41, "r²SCAN+rVV10 with spin–orbit coupling": 1.28}, "notes_on_the_results": {"caution": ["At the charge 0 the same atoms were 2.1 eV lower as another defect, in HSE06, which isn't counted."]}}, {"transition": "(0/-1)", "caution": "Some of these results are doubtful; see the notes after them.", "from_the_vacuum_eV": {"HSE06": -3.63, "screened hybrid": -3.67, "r²SCAN+rVV10": -3.65, "rev-vdW-DF2": -3.65, "r²SCAN+rVV10 with spin–orbit coupling": -3.67}, "above_the_valence_band_eV": {"HSE06": 1.84, "screened hybrid": 2.09, "r²SCAN+rVV10": 1.7, "rev-vdW-DF2": 1.66, "r²SCAN+rVV10 with spin–orbit coupling": 1.42}, "below_the_conduction_band_eV": {"HSE06": 0.24, "screened hybrid": 0.48, "r²SCAN+rVV10": 0.0, "rev-vdW-DF2": -0.06, "r²SCAN+rVV10 with spin–orbit coupling": -0.01}, "notes_on_the_results": {"caution": ["In HSE06 at the charge 0 the group has parted, so this level includes breaking its bond. At the charge 0 the same atoms were 2.1 eV lower as another defect, in HSE06, which isn't counted. At the charge -1 the same atoms were 0.3 eV lower as another defect, in r²SCAN+rVV10's rough search, which isn't counted."]}}], "agreement_of_the_methods": "HSE06, r²SCAN+rVV10 and rev-vdW-DF2 agree on the sign of the formation energy from the elements, and span 0.33 eV, or 16% of the largest. HSE06, screened hybrid, r²SCAN+rVV10 and rev-vdW-DF2 agree on its charge at mid-gap. From the vacuum, the 4 functionals' (+2/+1) levels span 0.13 eV, or 6% of HSE06's gap. From the vacuum, the 4 functionals' (+1/0) levels span 0.19 eV, or 9% of HSE06's gap. From the vacuum, the 4 functionals' (0/-1) levels span 0.04 eV, or 2% of HSE06's gap.", "states": [{"charge": 2, "method": "HSE06", "net_spin_μB": 0, "structure": "One N lies 0.63 Å inwards from a site of Se, with 1 H at 1.01 Å and 3 W at 2.12 (×2) and 2.14 Å. One H lies 0.38 Å outwards from a site of Se, with 1 N at 1.01 Å. One H lies 0.14 Å from the sheet's middle plane, in a hollow, with 3 W at 1.88 (×2) and 1.91 Å. One H lies 0.14 Å from the sheet's middle plane, in a hollow, with 3 W at 1.88 (×2) and 1.91 Å.", "Bader_charges_e": ["N -1.33", "H +0.42", "H -0.38", "H -0.38"], "one_electron_levels_in_the_gap_eV": {"HSE06": ["1.74 (×2): empty, 70% on W, 22% on Se, 8% on H", "2.00 (×2): empty, 53% on W, 40% on Se, 5% on H", "2.05: empty, 57% on W, 39% on Se"], "r²SCAN+rVV10 with spin–orbit coupling": ["1.01 (×2): empty", "1.08 (×2): empty", "1.25 (×2): empty", "1.32 (×2): empty"]}, "charge_correction_eV": 2.97, "nearest_atoms": ["N 0.00 0.50 0.96", "H 0.00 0.49 1.97", "H -1.67 -0.49 -0.20", "H 1.67 -0.49 -0.20", "W 3.30 -1.43 -0.06", "W -3.30 -1.43 -0.06", "W 0.00 -1.36 -0.11", "W -1.59 1.41 -0.11", "W 1.59 1.41 -0.11", "Se 1.65 -2.43 -1.74", "Se 3.33 0.50 -1.74", "Se -3.33 0.50 -1.74", "Se -1.64 -2.43 -1.74", "Se 0.00 0.50 -1.89", "Se 1.61 -2.34 1.62", "Se 3.24 0.49 1.61", "Se -3.24 0.49 1.61", "Se -1.61 -2.34 1.62", "Se -1.61 3.26 1.61", "Se 1.61 3.26 1.61", "W 1.64 -4.27 -0.03", "W -1.64 -4.27 -0.03", "W 4.93 1.43 -0.02", "W -4.93 1.43 -0.03", "W 0.00 4.24 -0.05"], "next_states_found": [{"higher_by_eV": {"HSE06": 0.63}, "net_spin_μB": 0, "structure": "One N lies 0.39 Å inwards and 0.22 Å sideways from a site of Se, with 2 H at 1.02 and 1.05 Å and 3 W at 2.19 (×2) and 2.50 Å. One H lies 0.47 Å outwards and 0.77 Å sideways from a site of Se, with 1 N at 1.02 Å. One H lies in the sheet's middle plane, in a hollow, with 3 W at 1.90 (×2) and 1.92 Å. One H lies 0.08 Å outwards and 0.72 Å sideways from a site of Se, with 1 N at 1.05 Å and 1 W at 2.16 Å."}]}, {"charge": 1, "method": "HSE06", "net_spin_μB": 1, "structure": "One N lies 0.24 Å inwards and 0.43 Å sideways from a site of Se, with 2 H at 1.02 Å and 2 W at 2.17 Å. From it, that site's other neighbours are 1 W at 2.94 Å. One H lies 0.60 Å outwards and 1.00 Å sideways from a site of Se, with 1 N at 1.02 Å. One H lies 0.10 Å from the sheet's middle plane, in a hollow, with 3 W at 1.89, 1.94 and 1.99 Å. One H lies 0.13 Å outwards and 0.52 Å sideways from a site of Se, with 1 N at 1.02 Å.", "largest_moments_μB": ["W 0.74"], "Bader_charges_e": ["N -1.26", "H +0.39", "H -0.40", "H +0.38"], "one_electron_levels_in_the_gap_eV": {"HSE06": ["1.54: down, empty, 57% on W, 27% on Se, 13% on H"], "r²SCAN+rVV10 with spin–orbit coupling": ["0.85: empty", "1.24: empty"]}, "charge_correction_eV": 0.76, "nearest_atoms": ["N 0.39 0.43 1.41", "H 0.40 1.01 2.25", "H -1.17 -0.91 0.08", "H 0.38 -0.52 1.76", "W -1.20 0.98 0.04", "W 0.39 -2.03 -0.20", "W -2.89 -1.90 -0.01", "W 1.98 0.97 0.03", "Se -1.22 -2.88 1.61", "Se -2.89 0.01 1.70", "Se 0.41 0.01 -1.70", "Se 2.03 2.88 1.67", "Se -1.27 2.89 1.68", "Se -2.90 0.04 -1.64", "Se -1.34 -2.91 -1.78", "Se 1.98 -2.83 1.59", "Se 3.61 -0.01 1.67", "W 0.38 3.81 0.01", "W -4.54 0.96 0.03", "W -1.27 -4.77 -0.06"], "next_states_found": [{"higher_by_eV": {"HSE06": 0.27}, "net_spin_μB": 1, "structure": "One N lies 0.67 Å inwards from a site of Se, with 1 H at 1.01 Å and 3 W at 2.11, 2.13 and 2.17 Å. One H lies 0.34 Å outwards from a site of Se, with 1 N at 1.01 Å. One H lies 0.14 Å from the sheet's middle plane, in a hollow, with 3 W at 1.87 (×2) and 1.88 Å. One H lies 0.10 Å from the sheet's middle plane, bridging two atoms, with 3 W at 1.81, 1.84 and 2.20 Å."}]}, {"charge": 0, "method": "HSE06", "net_spin_μB": 0, "structure": "One N lies 0.08 Å inwards and 0.64 Å sideways from a site of Se, with 2 H at 1.01 Å and 2 W at 2.16 and 2.22 Å. From it, that site's other neighbours are 1 W at 3.22 Å. One H lies 0.70 Å outwards and 1.28 Å sideways from a site of Se, with 1 N at 1.01 Å. One H lies 0.89 Å inwards and 1.13 Å sideways from a site of Se, with 2 W at 1.69 and 2.01 Å. One H lies 0.33 Å outwards and 0.35 Å sideways from a site of Se, with 1 N at 1.01 Å.", "Bader_charges_e": ["N -1.23", "H +0.37", "H -0.33", "H +0.40"], "one_electron_levels_in_the_gap_eV": {"HSE06": [], "r²SCAN+rVV10 with spin–orbit coupling": []}, "nearest_atoms": ["N 0.21 0.43 1.61", "H 0.24 1.07 2.39", "H -0.71 -1.00 0.77", "H 0.25 -0.50 2.00", "W -0.05 -2.24 -0.19", "W -1.43 0.77 0.15", "W 1.71 0.83 0.10", "Se 1.79 2.77 1.70", "Se -1.58 -3.12 1.60", "Se -1.56 2.72 1.73", "Se 0.11 -0.17 -1.62", "Se -3.13 -0.27 1.69", "W -3.20 -2.17 -0.04", "Se 1.61 -3.01 1.58", "Se 3.34 -0.19 1.71", "Se -3.11 -0.16 -1.57", "W 0.10 3.64 0.04", "Se -1.68 -3.14 -1.81"], "next_states_found": [{"higher_by_eV": {"HSE06": 0.0}, "net_spin_μB": 0, "structure": "One N lies 0.09 Å inwards and 0.70 Å sideways from a site of Se, with 2 H at 1.01 Å and 2 W at 2.19 Å. From it, that site's other neighbours are 1 W at 3.33 Å. One H lies 0.62 Å beyond the sheet's outer plane of atoms, leaning from its nearest atom, with 1 N at 1.01 Å. One H lies 0.56 Å inwards and 1.13 Å sideways from a site of Se, with 1 W at 1.60 Å. One H lies 0.44 Å outwards and 0.17 Å sideways from a site of Se, with 1 N at 1.01 Å."}, {"higher_by_eV": {"HSE06": 0.13}, "net_spin_μB": 0, "structure": "One N lies 0.61 Å outwards and 0.66 Å sideways from a site of Se, with 3 H at 1.02 Å and 1 W at 2.36 Å. From it, that site's other neighbours are 2 W at 3.27 Å. One H lies 1.38 Å outwards and 1.32 Å sideways from a site of Se, with 1 N at 1.02 Å. One H lies 0.70 Å outwards and 0.80 Å sideways from a site of Se, with 1 N at 1.02 Å. One H lies 0.71 Å outwards and 0.82 Å sideways from a site of Se, with 1 N at 1.02 Å."}]}, {"charge": -1, "method": "HSE06", "net_spin_μB": 1, "structure": "One N lies 0.68 Å outwards and 0.56 Å sideways from a site of Se, with 3 H at 1.02 Å and 1 W at 2.38 Å. From it, that site's other neighbours are 2 W at 3.31 Å. One H lies 1.43 Å outwards and 1.24 Å sideways from a site of Se, with 1 N at 1.02 Å. One H lies 0.80 Å outwards and 0.84 Å sideways from a site of Se, with 1 N at 1.02 Å. One H lies 0.78 Å outwards and 0.79 Å sideways from a site of Se, with 1 N at 1.02 Å.", "largest_moments_μB": ["W 0.48", "W 0.48", "W -0.08"], "Bader_charges_e": ["N -1.13", "H +0.38", "H +0.40", "H +0.40"], "one_electron_levels_in_the_gap_eV": {"HSE06": ["0.38: up, filled, 63% on W, 32% on Se", "0.92: up, filled, 66% on W, 29% on Se", "0.65: down, filled, 63% on W, 30% on Se, 5% on H", "1.96: down, empty, 64% on W, 33% on Se"], "r²SCAN+rVV10 with spin–orbit coupling": ["0.20: filled", "0.35: filled", "0.75: filled", "1.26: empty"]}, "charge_correction_eV": 0.7, "nearest_atoms": ["N 0.11 0.06 2.34", "H 0.72 0.37 3.09", "H -0.80 0.50 2.45", "H -0.04 -0.94 2.42", "W 1.01 0.58 0.20", "Se -2.02 2.57 1.63", "Se 1.22 -3.04 1.63", "W -1.99 0.73 -0.14", "W -0.35 -2.09 -0.14", "Se 2.93 -0.23 1.69", "Se 1.26 2.64 1.69", "Se -1.97 -2.99 1.58", "Se -3.57 -0.22 1.58", "Se -0.37 -0.22 -1.76"], "next_states_found": [{"higher_by_eV": {"HSE06": 0.29}, "net_spin_μB": 1, "structure": "One N lies 0.63 Å sideways from a site of Se, with 2 H at 1.02 Å and 2 W at 2.17 Å. From it, that site's other neighbours are 1 W at 3.27 Å. One H lies 0.79 Å outwards and 1.27 Å sideways from a site of Se, with 1 N at 1.02 Å. One H lies 0.87 Å inwards and 1.08 Å sideways from a site of Se, with 2 W at 1.69 and 1.92 Å. One H lies 0.44 Å outwards and 0.40 Å sideways from a site of Se, with 1 N at 1.01 Å. Of the host's atoms, these have drawn together: W–W from 3.29 to 2.92 Å."}]}], "lowest_neutral_shapes_of_the_search": [{"method": "r²SCAN+rVV10, roughly, in the small cell", "above_the_lowest_eV": 0.0, "net_spin_μB": 0, "structure": "One N lies 0.08 Å inwards and 0.63 Å sideways from a site of Se, with 2 H at 1.02 Å and 2 W at 2.17 and 2.23 Å. From it, that site's other neighbours are 1 W at 3.22 Å. One H lies 0.71 Å outwards and 1.26 Å sideways from a site of Se, with 1 N at 1.02 Å. One H lies 0.94 Å inwards and 1.14 Å sideways from a site of Se, with 2 W at 1.70 and 1.98 Å. One H lies 0.33 Å outwards and 0.36 Å sideways from a site of Se, with 1 N at 1.01 Å."}, {"method": "r²SCAN+rVV10, roughly, in the small cell", "above_the_lowest_eV": 0.02, "net_spin_μB": 0, "structure": "One N lies 0.09 Å inwards and 0.69 Å sideways from a site of Se, with 2 H at 1.02 Å and 2 W at 2.19 and 2.21 Å. From it, that site's other neighbours are 1 W at 3.33 Å. One H lies 0.63 Å beyond the sheet's outer plane of atoms, leaning from its nearest atom, with 1 N at 1.02 Å. One H lies 0.61 Å inwards and 1.12 Å sideways from a site of Se, with 1 W at 1.61 Å. One H lies 0.42 Å outwards and 0.21 Å sideways from a site of Se, with 1 N at 1.01 Å."}, {"method": "r²SCAN+rVV10, roughly, in the small cell", "above_the_lowest_eV": 0.18, "net_spin_μB": 0, "structure": "One N lies 0.62 Å outwards and 0.64 Å sideways from a site of Se, with 3 H at 1.02 Å and 1 W at 2.38 Å. From it, that site's other neighbours are 2 W at 3.26 Å. One H lies 1.39 Å outwards and 1.31 Å sideways from a site of Se, with 1 N at 1.02 Å. One H lies 0.74 Å outwards and 0.82 Å sideways from a site of Se, with 1 N at 1.02 Å. One H lies 0.72 Å outwards and 0.80 Å sideways from a site of Se, with 1 N at 1.02 Å."}, {"method": "r²SCAN+rVV10, roughly, in the small cell", "above_the_lowest_eV": 0.67, "net_spin_μB": 0, "structure": "One N lies 0.67 Å inwards and 0.10 Å sideways from a site of Se, with 1 H at 1.02 Å and 3 W at 2.11 (×2) and 2.20 Å. One H lies 0.35 Å outwards and 0.10 Å sideways from a site of Se, with 1 N at 1.02 Å. One H lies 0.11 Å from the sheet's middle plane, in a hollow, with 3 W at 1.79, 1.81 and 1.98 Å. One H lies 0.08 Å from the sheet's middle plane, bridging two atoms, with 2 W at 1.76 and 1.86 Å."}], "the_same_neutral_atoms_as_another_defect": {"lower_by_eV": {"HSE06": 2.11, "r²SCAN+rVV10": 2.12}, "method": "HSE06", "net_spin_μB": 0, "structure": "One N lies 0.65 Å inwards from a site of Se, with 1 H at 1.01 Å and 3 W at 2.09 Å. One H lies 2.75 Å beyond the sheet's outer plane of atoms, in line with a site of Se along the normal, with 1 H at 0.75 Å. One H lies 2.70 Å beyond the sheet's outer plane of atoms, leaning from its nearest atom, with 1 H at 0.75 Å. One H lies 0.36 Å outwards from a site of Se, with 1 N at 1.01 Å. No covalent bond's length joins the H₂ to the sheet."}, "run_times": ["r²SCAN+rVV10 single point in our DFT code (48 atoms): 18 s on 4 vCPUs (AMD EPYC).", "r²SCAN+rVV10 rough relaxations of the search, up to eight in turn, in our DFT code, 20 runs (51 atoms): 64 to 2,088 s each on 4 vCPUs (AMD EPYC 9755).", "relaxations with a learned potential, and not DFT (51 atoms): 9 s on one shared H100.", "relaxations with the learned potential PET-MAD, and not DFT (51 atoms): 213 s on 16 vCPUs (AMD EPYC).", "r²SCAN+rVV10 single point in our DFT code, 7 runs (108 to 111 atoms): 47 to 256 s each on 16 vCPUs (AMD EPYC, AMD EPYC 9755, Intel Xeon 6975P-C).", "r²SCAN+rVV10 relaxation in our DFT code, 15 runs (111 atoms): 138 to 685 s each on 16 vCPUs (AMD EPYC 9755, Intel Xeon 6975P-C).", "HSE06 single point in our DFT code (108 atoms): 17 s on one H200.", "HSE06 relaxation in our DFT code, 20 runs (111 atoms): 14 to 43 s each on one H100.", "r²SCAN+rVV10 search for a lower electronic state in our DFT code, 7 runs (111 atoms): 458 to 1,366 s each on 16 vCPUs (AMD EPYC 9755, Intel Xeon 6975P-C, Intel Xeon Platinum 8488C).", "HSE06 search for a lower electronic state in our DFT code, 8 runs (111 atoms): 53 to 101 s each on one H100.", "screened hybrid single point in our DFT code (108 atoms): 36 s on one H200.", "screened hybrid single point with a search for a lower electronic state in our DFT code, 5 runs (111 atoms): 54 to 158 s each on one H100.", "rev-vdW-DF2 single point in our DFT code (108 atoms): 42 s on 16 vCPUs (AMD EPYC).", "rev-vdW-DF2 relaxation with a search for a lower electronic state in our DFT code, 5 runs (111 atoms): 101 to 664 s each on 16 vCPUs (AMD EPYC 9755, Intel Xeon 6975P-C).", "r²SCAN+rVV10 spin–orbit single point in our DFT code (108 atoms): 15 s on one H200.", "r²SCAN+rVV10 spin–orbit single point with a search for a lower electronic state in our DFT code, 5 runs (111 atoms): 25 to 58 s each on one H100."]}